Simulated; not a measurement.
{"material": "amorphous Sb₂₃Ge₇Se₄₆Te₂₄", "nominal_atomic_percent": {"Ge": 7.0, "Sb": 23.0, "Se": 46.0, "Te": 24.0}, "how_its_cells_were_made": "A learned potential (a NEP) cooled 6 melts of about 100 atoms (starting temperature 1200 K) at 0.7 K/ps, under 0.3 GPa, and another, PET-MAD, annealed them. VASP, in r²SCAN+rVV10 without spin, then relaxed each glass's atoms and volume at 0 K. The melts were cooled under a load, which was chosen to bring six trial glasses near their measured densities. So fast a quench leaves more disorder than a real glass has, and the composition may really crystallise or unmix.", "cell": "Number 6 of 6. One cell's values scatter about the glass's.", "atoms_in_the_cell": {"Ge": 7, "Sb": 24, "Se": 48, "Te": 25}, "structure": {"method": "A learned potential's quench, last relaxed in r²SCAN+rVV10 by our DFT code.", "cubic_cell_side_angstrom": 14.923, "positions_angstrom": {"Ge": [[8.13, 5.88, 10.64], [14.24, 6.43, 0.61], [2.76, 4.6, 7.86], [12.06, 2.9, 11.93], [0.58, 7.59, 12.34], [8.73, 12.53, 6.36], [1.0, 13.04, 9.38]], "Sb": [[10.67, 0.86, 7.44], [4.43, 6.07, 4.55], [13.8, 4.94, 9.91], [7.22, 10.81, 13.89], [0.15, 12.38, 2.99], [0.8, 3.58, 5.36], [1.62, 10.17, 14.85], [14.25, 14.64, 11.83], [6.27, 6.58, 13.59], [2.92, 11.0, 6.97], [5.74, 8.54, 2.06], [13.72, 8.55, 7.31], [13.07, 0.8, 2.57], [12.05, 11.14, 5.51], [10.33, 8.67, 9.61], [6.31, 4.32, 7.56], [9.25, 11.74, 2.34], [6.04, 12.54, 10.36], [2.75, 10.02, 10.81], [10.23, 12.19, 11.39], [14.36, 0.06, 6.24], [5.23, 4.14, 11.08], [6.56, 0.84, 7.57], [11.71, 14.54, 14.39]], "Se": [[12.64, 8.63, 4.95], [8.32, 8.0, 1.43], [0.06, 5.79, 2.81], [6.63, 13.08, 7.35], [8.55, 1.5, 6.03], [0.47, 0.64, 3.83], [4.52, 6.2, 7.85], [4.52, 6.26, 1.93], [2.23, 7.45, 10.64], [6.47, 4.35, 5.0], [13.72, 4.16, 14.89], [13.72, 13.93, 9.36], [7.87, 4.01, 12.05], [8.4, 5.73, 8.26], [4.57, 10.1, 8.83], [1.43, 6.87, 14.47], [9.01, 10.23, 6.42], [0.11, 9.9, 12.74], [14.61, 11.86, 5.51], [1.73, 13.48, 11.54], [3.09, 2.76, 6.38], [9.91, 7.07, 11.59], [0.98, 5.79, 6.82], [8.77, 13.53, 4.2], [11.97, 6.95, 8.35], [11.19, 0.69, 11.97], [5.95, 8.13, 4.8], [4.92, 8.74, 14.21], [12.45, 10.71, 8.05], [14.13, 2.57, 7.11], [12.9, 12.68, 12.99], [8.2, 1.33, 9.53], [7.99, 10.85, 10.65], [13.97, 0.9, 0.08], [13.4, 6.7, 11.83], [4.31, 4.84, 13.39], [9.29, 12.57, 13.8], [3.67, 2.84, 2.92], [6.77, 11.69, 1.45], [12.62, 12.97, 2.37], [6.2, 7.24, 11.06], [11.37, 3.93, 9.93], [14.39, 2.94, 11.64], [0.82, 10.64, 9.12], [11.92, 14.87, 5.31], [10.27, 13.26, 8.01], [0.88, 12.69, 14.86], [11.66, 9.99, 11.42]], "Te": [[7.09, 0.12, 11.53], [4.44, 14.57, 4.21], [3.36, 10.55, 2.9], [2.7, 13.77, 7.55], [6.79, 0.45, 2.04], [10.13, 6.46, 4.56], [11.28, 4.15, 14.09], [12.85, 4.12, 2.86], [4.5, 1.39, 10.75], [5.86, 3.01, 1.58], [5.1, 12.49, 13.07], [1.91, 2.76, 1.02], [8.84, 1.78, 0.46], [3.23, 0.97, 14.37], [1.96, 8.6, 4.16], [14.61, 9.58, 2.12], [9.94, 2.69, 2.85], [8.8, 5.33, 2.37], [12.24, 10.24, 0.71], [11.74, 4.38, 5.45], [2.98, 13.72, 1.1], [8.77, 9.38, 3.83], [5.04, 11.95, 4.91], [11.91, 7.53, 0.24], [2.33, 3.59, 10.2]]}}, "density": {"method": "The volume that VASP's r²SCAN+rVV10 gave after the learned potential's quench.", "known_error": "It was about 4% under the measured density in 32 chalcogenide glasses and films.", "g_per_cm3": 5.2}, "thermal_conductivity": {"method": "Calculated by the harmonic theory of Allen and Feldman, in r²SCAN+rVV10 without spin, by our plane-wave PAW DFT code. That relaxed the cell's atoms again at its volume, to 0.003 eV/Å, and found its force constants by perturbation theory, at 300 eV and Γ. They were interpolated to 4×4×4 wavevectors. The long-ranged forces of the Born charges are left out in this cell, where the filled and empty levels at that k-point, which may be a defect's, lie within 0.5 eV, and the levels there are smeared by 0.05 eV. A mode's diffusivity sums its couplings to the others by the heat flux, and we gave that sum's delta function a Gaussian's standard deviation of 0.3 meV, which is four spacings of the lower half of the modes. The modes have Bose–Einstein statistics, and the structure is frozen at every temperature. Anharmonicity, the long free paths of sound waves, any electrons' heat and a film's interfaces are left out.", "known_error": "It usually reads low, and it failed its check on changes. For about 35 chalcogenide glasses and films at room temperature, it gave a median of about 0.75 of the measured value, and 0.6 to 1.15 for eight in ten. Most bulk selenides read about 0.7, as did Ge₂Sb₂Te₅, the best-measured film, while one laboratory's films and two Te-rich glasses mostly read high. It followed the changes among bulk Ge–Ga–Se glasses, but among like tellurides it did worse than assuming none. Other temperatures are unchecked, and many such glasses soften or crystallise below 600 K.", "cautions": ["Some of these results are doubtful; see the notes after them."], "at_300_k_w_per_m_k": 0.146, "along_x_y_and_z_at_300_k_w_per_m_k": [0.13, 0.159, 0.149], "by_temperature_w_per_m_k": {"100 K": 0.135, "150 K": 0.141, "200 K": 0.144, "250 K": 0.145, "300 K": 0.146, "400 K": 0.147, "500 K": 0.147, "600 K": 0.147}, "notes_on_the_results": {"cautions": ["In this cell, some interpolated modes away from Γ are imaginary, and are left out."]}}, "run_times": ["r²SCAN+rVV10 relaxation, perturbation theory and Allen–Feldman sums in our DFT code (104 atoms): 3,068 s on 16 vCPUs (AMD EPYC)."]}